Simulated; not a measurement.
{"formula": "HgIn8", "space_group": "I4/mmm", "property": "Bader charges", "method": {"name": "r²SCAN, with Bader's analysis of the density", "program": "our DFT code", "known_error": "In our tests on over 100 crystals, our DFT code's and VASP's mean charges of an element differed by 0.01 e in the median, and by about 0.3 e at most, in perchlorates, where our DFT code's match a calculation with all the electrons."}, "notes": ["A Bader charge is not an oxidation state: in a salt it's usually smaller, and in an alloy it also counts how the atoms share the space.", "Our own script averages the atoms' charges, and gives any maximum of the density on a bond between two like atoms of a non-metal or metalloid to those atoms.", "Electrons between the atoms, as in an electride, count as an atom's unless the density has a maximum there.", "The values leave out spin–orbit coupling."], "values": {"mean_charges_e": {"Hg": -0.44, "In": 0.05}, "mean_basin_volumes_Å3": {"Hg": 27.3, "In": 25.7}}, "structure": {"cell": {"a": 9.761, "c": 4.89}, "sites": [["Hg", "2a", 0, 0, 0], ["In", "8h", 0.3348, 0.3348, 0], ["In", "8i", 0.3308, 0, 0]], "relaxed_in": "r²SCAN", "starting_structure": "a calculated one from the Alexandria database"}, "ground_state": {"method": "r²SCAN", "program": "our DFT code", "energy_above_hull_meV_per_atom": 24, "magnetic_order": "none"}, "run_times": {"this_property": ["Our DFT code, r²SCAN single point with Bader charges (9 atoms, 360 k-points): 34 s on 4 vCPUs (Intel Xeon)."]}}